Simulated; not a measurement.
{"formula": "AgHg2InSe4", "space_group": "Cm", "property": "electronic permittivity and Born charges", "method": {"name": "HSE06 perturbation theory, with the ions held, on the structure from r²SCAN+rVV10", "program": "dft", "known_error": "In our tests of HSE06 on 19 crystals without moments, the electronic permittivity was typically 2% from the measured one, and at worst 35% too low."}, "notes": ["HSE06, or a U, can also open a gap in a crystal that is really a metal, and an insulator's response then doesn't apply to it.", "The structure's stability wasn't tested in HSE06.", "The remaining notes are on the crystal's structure and ground state.", "The ground state's two gaps alone don't show whether spin–orbit coupling has inverted the bands.", "r²SCAN+rVV10 puts Cu's and Ag's filled d levels too high, so such a compound's gap is typically 0.6 to 1.1 eV too narrow, and can close."], "caution": "Some of these results are doubtful; see the notes after them.", "structure": {"cell": {"a": 15.786, "b": 4.29, "c": 7.438, "beta": 116.58}, "sites": [["Ag", "2a", 0, 0, 0], ["Hg", "2a", 0.2285, 0, 0.8406], ["Hg", "2a", 0.7594, 0, 0.4211], ["In", "2a", 0.4927, 0, 0.4447], ["Se", "2a", 0.0417, 0, 0.6841], ["Se", "2a", 0.3079, 0, 0.2674], ["Se", "2a", 0.57, 0, 0.2079], ["Se", "2a", 0.8151, 0, 0.8065]], "relaxed_in": "r²SCAN+rVV10", "starting_structure": "a calculated one, made by putting other elements into a structure from the Materials Project or the Crystallography Open Database and relaxing it with the learned potential PET-OMat"}, "values": {"electronic_permittivity": null, "refractive_index": null, "principal_refractive_indices": null, "birefringence": null, "reflectance_below_the_gap": null, "electronic_polarisability_Å3_per_formula_unit": null, "electronic_permittivity_tensor": null, "born_charges_e": null}, "ground_state": {"method": "r²SCAN+rVV10", "program": "dft", "energy_above_hull_meV_per_atom": 29, "magnetic_order": "none"}, "notes_on_the_results": {"notes": ["The numbers that follow are only as calculated, and are too unsure to count as results. The response to a field didn't converge with the k-points of our usual mesh, and no finer one was run. In HSE06 the least direct gap is under our limit of 0.3 eV, below which the response to a field may not be converged.", "Electronic permittivity ε∞, with the ions held: 9.38 along b, and from 7.95 to 8.42 in the plane of a and c, with a mean of 8.58. Well below the gap and above the vibrations, the mean gives a refractive index of 2.930, and the birefringence is 0.243.", "Born charges in e, as means over directions, with their range over an element's sites: Ag +1.34, Hg +2.76 to +2.89, In +2.77, Se −2.82 to −2.16.", "The crystal has no gap in r²SCAN+rVV10, and a separate run found one of 0.23 eV in HSE06. Band gap in HSE06, with spin–orbit coupling: 0.20 eV, against 0.23 eV without it.", "Where the gap without exact exchange is narrow or closed, as it is here, HSE06's electronic permittivity can be far off."]}, "run_times": {"this_property": ["HSE06 single point (8 atoms, 45 k-points): 36 s on 16 vCPUs (AMD EPYC).", "HSE06 DFPT permittivity and Born charges with their ground state (8 atoms, 45 k-points): 13 min on 32 vCPUs (AMD EPYC).", "Together these used 6.9 vCPU-hours."]}}